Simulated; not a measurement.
{"formula": "K2YbMgAs2", "space_group": "P-4m2", "property": "relaxed structure and formation energy", "method": {"name": "r²SCAN+rVV10", "program": "dft", "known_error": "On compounds with a large volume per atom in our tests, it missed measured formation enthalpies by 0.06 eV per atom and volumes by 1.7% on average. Its competing phases and elements may have used any of our builds. Put on one zero, their energies agreed within 0.13 meV per atom in nine of ten, but about one magnetic run in fifty ended in another state."}, "notes": ["A learned potential took the relaxation's first steps, and DFT finished it. No distortion of lower symmetry was looked for, except any that an order of spins or orbitals brings, so the crystal may be unstable against one.", "The values with spin–orbit coupling rest on a further run, with no atom moved. All the others leave it out.", "The hull is built from a list of measured and predicted phases of these elements, in the same method. Most of those were relaxed by a learned potential and then loosely by DFT, which in a few left the potential's cell as it was.", "The formation energy is relative to bcc K, fcc Yb, hcp Mg and grey As.", "Our list of phases has no other structure of this formula, so none was compared.", "r²SCAN binds trivalent Yb too weakly, by about 0.6 eV for each Yb atom beyond its usual error, and divalent YbCl₂ by 0.4, in our tests against measurement.", "Its two gaps alone don't show whether spin–orbit coupling has inverted the bands.", "With spin–orbit coupling a gap in r²SCAN+rVV10 is usually too narrow, unless the bands are inverted, so it needn't be nearer the real one than the gap without."], "caution": "Some of these results are doubtful; see the notes after them.", "values": {"formation_energy_eV_per_atom": -0.937, "energy_above_hull_meV_per_atom": 16, "cohesive_energy_eV_per_atom": 2.94, "band_gap_eV": 0.26, "gap_is_direct": false, "least_direct_gap_eV": 0.31, "density_g_per_cm3": 4.05, "volume_Å3_per_atom": 29.05, "magnetic_order": "none", "formation_energy_with_spin_orbit_eV_per_atom": -0.93, "band_gap_with_spin_orbit_eV": 0.1, "least_direct_gap_with_spin_orbit_eV": 0.13, "dimensions_of_bonding": 3, "is_polar": false, "nearest_neighbours_Å": {"Mg–As": 2.81, "Yb–As": 2.81, "K–As": 3.39}, "neighbours": {"K": "5 As (1 at 3.39 and 4 at 3.61 Å) [KAs₅ square pyramid]", "Yb": "4 As at 2.81 Å and 4 Mg at 3.35 Å [YbAs₄ tetrahedron, angles 107 to 115°]", "Mg": "4 As at 2.81 Å and 4 Yb at 3.35 Å [MgAs₄ tetrahedron, angles 107 to 115°]", "As": "2 Yb at 2.81 Å, 2 Mg at 2.81 Å and 5 K (1 at 3.39 and 4 at 3.61 Å)"}, "shortest_distances_of_other_pairs_Å": {"K–Yb": 3.7, "K–Mg": 3.7, "K–K": 3.94}, "lowest_mixture_of_other_formulas": [{"formula": "KMgAs", "space_group": "P4/nmm", "share_of_atoms": 0.5, "formation_energy_eV_per_atom": -0.853, "structure_is_from": "the Materials Project"}, {"formula": "Yb4As3", "space_group": "I-43d", "share_of_atoms": 0.292, "formation_energy_eV_per_atom": -1.538, "structure_is_from": "the Materials Project"}, {"formula": "K3As", "space_group": "P6_3/mmc", "share_of_atoms": 0.167, "formation_energy_eV_per_atom": -0.468, "structure_is_from": "the Materials Project"}, {"formula": "K", "share_of_atoms": 0.042}], "energy_above_that_mixture_meV_per_atom": 16}, "structure": {"cell": {"a": 4.742, "c": 7.752}, "sites": [["K", "2g", 0, 0.5, 0.3666], ["Yb", "1a", 0, 0, 0], ["Mg", "1b", 0.5, 0.5, 0], ["As", "2g", 0, 0.5, 0.8044]], "relaxed_in": "r²SCAN+rVV10", "before_relaxation": {"source": "a calculated one from the Open Quantum Materials Database", "space_group": "P-4m2", "cell": {"a": 4.811, "c": 7.816}, "sites": [["K", "2g", 0, 0.5, 0.3647], ["Yb", "1a", 0, 0, 0], ["Mg", "1b", 0.5, 0.5, 0], ["As", "2g", 0, 0.5, 0.802]]}}, "notes_on_the_results": {"notes": ["With a gap as narrow as this crystal's, r²SCAN+rVV10 can put the wrong valley lowest, as it does in Ge.", "Through its 4 As, Yb shares edges with 4 Mg, and corners with 4 Yb (Yb–As–Yb 115°). Through its 4 As, Mg shares edges with 4 Yb, and corners with 4 Mg (Mg–As–Mg 115°). That count leaves out K.", "No moments survive from a start with parallel spins.", "The band gap is indirect, from a point near k = (0.21, 0.21, 0) to Γ. The least direct gap lies at Γ. r²SCAN puts ytterbium's filled 4f states too high, so the real gap may be much wider than r²SCAN's. Here k is in the reciprocal axes of the conventional cell."]}, "run_times": {"relaxation_and_ground_state": ["The learned potential PET-MAD, first guess at the structure, which DFT may not use (6 atoms): 9 s on 4 vCPUs (AMD EPYC).", "r²SCAN+rVV10 single point, 5 runs (6 atoms): from 8 s (64 k-points, light settings) to 23 s (256 k-points) on 4 vCPUs (Intel Xeon), summing to 69 s.", "r²SCAN+rVV10 relaxation (6 atoms, 100 k-points, 5 steps): 14 s on 4 vCPUs (Intel Xeon).", "r²SCAN+rVV10 single point (6 atoms, 64 k-points, spin-polarised, light settings): 18 s on 4 vCPUs (Intel Xeon).", "r²SCAN+rVV10 single point with band energies, 2 runs (6 atoms, 128 k-points): 12 s (bands at 10 k-points) and 22 s (bands at 89 k-points) on 4 vCPUs (Intel Xeon).", "r²SCAN+rVV10+SOC single point with band energies (6 atoms, 64 k-points, bands at 12 k-points): 18 s on 4 vCPUs (Intel Xeon).", "r²SCAN+rVV10+SOC single point with band energies (6 atoms, 64 k-points, with a search for the band edges over many further k-points): 12 s on 16 vCPUs (AMD EPYC).", "Together these used 14 vCPU-minutes."]}}